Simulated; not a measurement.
{"formula": "K4MnU3S12", "space_group": "Im-3m", "property": "magnetic ground state among collinear orders", "method": {"name": "r²SCAN+rVV10", "program": "dft", "known_error": "On insulators without a U in our tests, it told rightly whether a magnet has a net moment or is an antiferromagnet in 124 of 135, missed measured ordered moments by 0.4 μB on average, and gave an order to 9 of 22 that really have none. Its competing phases and elements may have used any of our builds. Put on one zero, their energies agreed within 0.13 meV per atom in nine of ten, but about one magnetic run in fifty ended in another state."}, "notes": ["The moments are spins alone, and a site's is that within a sphere whose radius is about 0.4 of its atom's shortest bond.", "The values with spin–orbit coupling rest on a further run, with no atom moved and the spins started along c. All the others leave it out.", "The ground state's two gaps alone don't show whether spin–orbit coupling has inverted the bands.", "Without a U, the gap in r²SCAN+rVV10 of a compound with moments on an open d shell can be several times too narrow.", "With spin–orbit coupling a gap in r²SCAN+rVV10 is usually too narrow, unless the bands are inverted, so it needn't be nearer the real one than the gap without."], "caution": "Some of these results are doubtful; see the notes after them.", "structure": {"cell": {"a": 10.125}, "sites": [["K", "8c", 0.25, 0.25, 0.25], ["Mn", "2a", 0, 0, 0], ["U", "6b", 0, 0.5, 0.5], ["S", "12d", 0.25, 0, 0.5], ["S", "12e", 0.2548, 0, 0]], "relaxed_in": "r²SCAN+rVV10", "starting_structure": "a calculated one from the Alexandria database"}, "values": {"magnetic_order": "ferromagnetic", "kind_of_order_is_decided_in_this_method": true, "net_moment_μB_per_formula_unit": 5.0, "magnetisation_T": 0.11, "site_moments_μB": {"Mn": 4.25, "U": 0.2}, "with_spin_orbit": {"sizes_of_spin_moments_μB": {"Mn": 4.25, "U": 0.17}, "net_spin_moment_μB_per_formula_unit": 4.96}, "without_it_on_the_same_k_points": {"sizes_of_spin_moments_μB": {"Mn": 4.25, "U": 0.2}, "net_spin_moment_μB_per_formula_unit": 5.0}, "list_of_orders": [{"order": "parallel spins", "energy_meV_per_magnetic_atom": 0}, {"order": "spins opposed in all of the Mn–Mn pairs at 8.77 Å", "energy_meV_per_magnetic_atom": 2.7}, {"order": "spins opposed in 1/4 of the Mn–Mn pairs at 8.77 Å", "energy_meV_per_magnetic_atom": 11.4}, {"order": "spins opposed in half of the Mn–Mn pairs at 8.77 Å", "energy_meV_per_magnetic_atom": 23}]}, "ground_state": {"method": "r²SCAN+rVV10", "program": "dft", "energy_above_hull_meV_per_atom": 83}, "notes_on_the_results": {"notes": ["By their coarse meshes of k-points, the list's energies can be several meV off.", "The pairs that S bridges at over 140° are Mn–S–U at 5.06 Å (180°); and U–S–U at 5.06 Å (180°).", "This is the lowest state found from four collinear starts. The list's distances and energies, per Mn, are from rougher runs with fewer k-points, on the structure relaxed from parallel spins. With the full k-points, and relaxed only where that promised a gain, the best other state lies 2.9 meV per Mn higher."]}}